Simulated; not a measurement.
{"material": "amorphous Ge₄₂S₅₈", "family": "infrared chalcogenide glasses", "design": {"base": "Ge", "second": "S", "second_percent": 58, "third": null, "third_percent": 0, "fourth": null, "fourth_percent": 0}, "nominal_atomic_percent": {"Ge": 42.0, "S": 58.0}, "method": "One cell of this glass, which learned potentials quenched from the melt and DFT then relaxed. One cell's values scatter about the glass's. The melts were cooled under a load, which was chosen to bring six trial glasses near their measured densities. So fast a quench leaves more disorder than a real glass has, and the composition may really crystallise or unmix. VASP then calculated the cells in r²SCAN+rVV10 at one k-point, without spin. A cell counts as relaxed if no force is over 0.15 eV/Å. A learned potential proposes how the ions follow a strain or a field, and directions in which it slides are pinned. That can leave one cell's modulus a fifth too high. The moduli are Voigt's averages, an upper bound. Neighbours are counted within 0.4 Å of the sum of their covalent radii but not across four-membered rings, and their means are over the atoms. The mean bond length averages each kind of bond's median. The formation energy is from the elements' crystals and molecules, whose runs had their own cutoff and k-meshes, with no correction. The electrons' responses are plain r²SCAN's. The spectrum is of independent electrons on a finer mesh, with the empty bands raised by HSE06's shift. Tauc's line is fitted where α is 100,000 to 400,000 per cm. The index is at 1550 nm, from that spectrum alone. The index leaves out the defects' absorption, below the Tauc gap or under 0.25 eV in r²SCAN. A nearly gapless cell's index can be a fifth from the others'.", "check_against_measurements": {"summary": "Against measurements on chalcogenide films and glasses, this method's mean error, and its root-mean-square error in a change, were: density 3% low and 4% (32 cases, and 1 with no value); Young's modulus 14% low and 20% (32 cases); index 7% high and 11% (18 cases); dielectric constant κ 4% high and 24% (8 cases, and 2 with no value); Tauc gap 22% low and 29% (27 cases). Over amorphous materials of all sorts, they were 1% high and 2% for 50 bond lengths, and 1% high and 13% for 53 coordination numbers. Between like materials the Tauc gap did no better than predicting no change. There were too few cases to judge dielectric constant κ. No formation energy or thermal conductivity was compared.", "properties": {"density": {"bar": "met", "least_change_taken_as_resolved": "10%"}, "Young's modulus": {"bar": "missed, with an error in a change of 20%, against a bar of 13% and 44% for predicting no change", "least_change_taken_as_resolved": "22%"}, "refractive index": {"bar": "missed, with an error in a change of 11%, against a bar of 3.5% and 22% for predicting no change", "least_change_taken_as_resolved": "13%"}, "mean bond length": {"bar": "missed, with an error in a change of 2.7% among films, against a bar of 2% and 22% for predicting no change", "least_change_taken_as_resolved": "4%"}, "mean coordination number": {"bar": "missed, with an error in a change of 13% (15% among films), against a bar of 10% and 69% for predicting no change", "least_change_taken_as_resolved": "17%"}}, "failed": {"Tauc gap, between like materials": "an error in a change of 29%, against a bar of 9% and 24% for predicting no change"}}, "atoms_in_the_cell": {"Ge": 42, "S": 58}, "density_g_per_cm3": 3.339, "youngs_modulus_gpa": 31.347, "mean_coordination": 2.8, "mean_bond_length_angstrom": 2.29, "formation_energy_ev_per_atom": -0.235, "bulk_modulus_gpa": 21.365, "shear_modulus_gpa": 12.484, "failures": [], "structure_from_the_learned_potential": {"cubic_cell_side_angstrom": 13.466, "positions_angstrom": {"Ge": [[6.4, 2.175, 7.264], [7.508, 2.191, 11.207], [7.57, 11.555, 4.691], [8.315, 8.37, 5.609], [10.061, 5.769, 4.12], [3.995, 1.788, 9.999], [12.579, 8.216, 11.656], [10.297, 11.133, 6.501], [8.305, 4.826, 5.447], [5.592, 4.822, 9.817], [2.271, 4.762, 3.223], [13.234, 2.769, 2.94], [5.725, 4.924, 3.033], [11.402, 3.171, 5.792], [6.916, 12.506, 1.349], [13.135, 10.47, 4.059], [1.321, 0.98, 12.535], [9.843, 0.513, 1.495], [11.157, 0.835, 12.038], [8.611, 6.044, 1.184], [2.727, 8.539, 11.911], [3.179, 3.209, 1.552], [10.128, 8.64, 12.234], [12.164, 7.085, 7.457], [1.857, 5.177, 11.563], [3.922, 7.514, 0.482], [2.92, 2.698, 7.83], [9.164, 12.562, 9.225], [1.494, 12.325, 4.211], [1.303, 0.691, 2.557], [13.358, 4.355, 8.36], [1.372, 8.268, 2.642], [2.875, 6.995, 9.937], [3.025, 9.474, 5.848], [9.128, 5.544, 11.288], [11.482, 4.416, 11.198], [12.531, 10.519, 8.981], [5.593, 10.452, 12.629], [9.057, 10.834, 12.808], [4.703, 12.734, 6.215], [1.793, 11.357, 7.255], [4.932, 9.778, 8.97]], "S": [[0.826, 6.034, 7.326], [3.779, 11.709, 4.425], [10.024, 7.995, 4.189], [0.924, 11.625, 9.321], [6.994, 6.713, 2.606], [3.874, 10.439, 11.132], [13.036, 8.347, 9.441], [7.338, 11.256, 11.424], [10.023, 4.664, 2.198], [8.906, 7.706, 10.633], [11.388, 5.243, 8.952], [10.742, 12.373, 13.224], [7.831, 4.363, 9.686], [13.139, 9.506, 1.972], [4.008, 5.788, 4.175], [1.116, 13.243, 6.21], [4.9, 11.963, 0.638], [4.393, 1.47, 6.125], [7.36, 6.557, 6.55], [6.867, 3.505, 4.362], [5.249, 3.916, 1.097], [9.348, 3.298, 6.716], [0.989, 8.61, 4.882], [3.2, 0.314, 11.516], [5.201, 6.892, 10.358], [9.729, 1.26, 10.338], [6.893, 12.468, 6.644], [3.5, 1.202, 2.336], [10.963, 2.225, 0.234], [11.604, 1.666, 4.213], [1.578, 3.114, 13.358], [1.299, 3.43, 4.658], [0.848, 12.983, 0.647], [4.604, 3.549, 11.352], [6.674, 9.516, 4.551], [6.765, 13.194, 3.452], [10.806, 11.074, 10.194], [3.328, 9.083, 2.133], [10.055, 7.704, 0.792], [0.721, 9.531, 12.422], [3.089, 8.543, 8.27], [13.127, 0.782, 11.014], [9.79, 11.377, 4.365], [5.969, 8.458, 13.41], [10.341, 13.157, 7.34], [1.164, 3.595, 10.03], [8.978, 9.546, 7.417], [11.984, 5.225, 5.059], [4.9, 4.184, 7.757], [3.867, 12.023, 8.169], [6.141, 1.013, 9.508], [7.783, 0.79, 0.337], [7.651, 5.089, 12.925], [12.809, 2.452, 7.373], [8.27, 10.713, 1.423], [12.35, 10.285, 6.75], [12.931, 6.051, 12.22], [0.864, 6.149, 2.144]]}}, "structure_relaxed_by_dft": {"cubic_cell_side_angstrom": 13.465, "positions_angstrom": {"Ge": [[6.417, 2.158, 7.304], [7.512, 2.171, 11.247], [7.56, 11.57, 4.716], [8.323, 8.395, 5.587], [10.103, 5.789, 4.122], [3.968, 1.787, 9.999], [12.604, 8.252, 11.656], [10.267, 11.165, 6.528], [8.344, 4.855, 5.451], [5.602, 4.835, 9.816], [2.305, 4.72, 3.243], [13.215, 2.818, 2.93], [5.759, 4.912, 3.023], [11.42, 3.169, 5.783], [6.916, 12.471, 1.346], [13.04, 10.485, 4.008], [1.286, 0.985, 12.556], [9.832, 0.449, 1.533], [11.147, 0.823, 12.057], [8.618, 6.033, 1.175], [2.768, 8.619, 11.959], [3.182, 3.144, 1.588], [10.141, 8.637, 12.197], [12.137, 7.087, 7.455], [1.985, 5.173, 11.521], [3.889, 7.553, 0.535], [2.949, 2.648, 7.765], [9.119, 12.616, 9.255], [1.476, 12.25, 4.102], [1.203, 0.686, 2.537], [13.386, 4.36, 8.36], [1.291, 8.209, 2.698], [2.94, 7.074, 9.985], [2.94, 9.453, 5.789], [9.137, 5.543, 11.288], [11.537, 4.473, 11.248], [12.53, 10.533, 8.981], [5.622, 10.43, 12.61], [9.074, 10.799, 12.794], [4.701, 12.733, 6.187], [1.767, 11.383, 7.202], [4.954, 9.877, 8.891]], "S": [[0.822, 6.048, 7.312], [3.826, 11.655, 4.42], [10.053, 8.02, 4.188], [0.901, 11.685, 9.285], [7.022, 6.722, 2.611], [3.933, 10.469, 11.088], [13.076, 8.366, 9.434], [7.362, 11.304, 11.425], [10.053, 4.667, 2.199], [8.896, 7.703, 10.602], [11.414, 5.239, 8.99], [10.758, 12.328, 13.208], [7.833, 4.328, 9.698], [12.979, 9.348, 2.023], [4.044, 5.779, 4.176], [1.127, 13.247, 6.104], [4.898, 11.933, 0.638], [4.438, 1.488, 6.082], [7.374, 6.585, 6.539], [6.919, 3.516, 4.365], [5.287, 3.819, 1.139], [9.382, 3.335, 6.74], [0.839, 8.602, 4.93], [3.183, 0.337, 11.557], [5.273, 6.923, 10.332], [9.731, 1.338, 10.361], [6.873, 12.449, 6.689], [3.447, 1.124, 2.366], [10.995, 2.153, 0.309], [11.559, 1.664, 4.206], [1.527, 3.097, 13.418], [1.337, 3.39, 4.693], [0.831, 12.926, 0.609], [4.534, 3.59, 11.333], [6.671, 9.52, 4.526], [6.808, 13.212, 3.442], [10.741, 11.039, 10.135], [3.231, 9.104, 2.229], [10.141, 7.594, 0.728], [0.734, 9.575, 12.449], [3.105, 8.587, 8.26], [13.09, 0.881, 10.996], [9.791, 11.384, 4.38], [5.964, 8.446, 13.431], [10.27, 13.204, 7.342], [1.189, 3.582, 10.016], [8.943, 9.566, 7.421], [12.036, 5.222, 5.058], [4.907, 4.164, 7.754], [3.823, 12.088, 8.145], [6.126, 0.996, 9.54], [7.784, 0.773, 0.344], [7.636, 5.091, 12.919], [12.829, 2.449, 7.368], [8.291, 10.679, 1.419], [12.315, 10.304, 6.757], [13.025, 6.106, 12.217], [0.856, 6.085, 2.163]]}}, "run_times": ["melt and quench on a learned NEP in LAMMPS, and an anneal on PET-MAD-S 1.6, 6 runs (100 atoms): 1,227 to 1,414 s each on 4 vCPUs (AMD EPYC).", "r²SCAN+rVV10 relaxation in VASP, 6 runs (100 atoms): 282 to 1,413 s each on 16 vCPUs (AMD EPYC).", "r²SCAN response to a field in VASP, 4 runs (100 atoms): 868 to 2,356 s each on 16 vCPUs (AMD EPYC, Intel Xeon).", "r²SCAN+rVV10 force constants in VASP, 4 runs (100 atoms): 428 to 745 s each on 16 vCPUs (AMD EPYC).", "r²SCAN+rVV10 elastic constants in VASP, 6 runs (100 atoms): 608 to 1,185 s each on 16 vCPUs (AMD EPYC).", "HSE06 levels in VASP, 4 runs (100 atoms): 107 to 184 s each on 16 vCPUs (AMD EPYC).", "r²SCAN optical spectrum in VASP, 4 runs (100 atoms): 365 to 634 s each on 16 vCPUs (AMD EPYC, Intel Xeon)."]}